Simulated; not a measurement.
{"formula": "RhSbP", "space_group": "P2_1/c", "property": "point defect", "of": {"defect": "S on P's site"}, "method": {"name": "HSE06 supercell at one k-point, with the atoms held where r²SCAN left them after a search in PBEsol, and corrected for its size", "program": "VASP 6.6.1, with our DFT code for the band gap and the permittivities, and pydefect 0.10.1 for the correction"}, "notes": ["Charges from +1 to −1 were calculated, in a supercell of 72 atoms whose images lie 11.5 Å apart. There, at one mean-value k-point, away from Γ, VASP relaxed ten defect structures with PBEsol, and then, with r²SCAN, the best at each charge that the defect held. A relaxation stops, often at its first step in the second functional, once it is predicted to gain under 4 meV more in the first or 8 meV in the second, and that gain is counted. One that runs out of steps may have up to 50 meV left. The size correction (after Kumagai and Oba) uses a static permittivity of 30 to 32 by axis.", "Only the nearest neighbours are listed, so longer bonds may be left out."], "caution": "Some of these results are doubtful; see the notes after them.", "values": {"host_band_gap_eV": 0.73, "stable_charges": [1, 0], "further_charges_may_be_stable": true, "transition_levels": [{"charges": "+1/0", "above_valence_band_eV": null, "below_conduction_band_eV": null}]}, "structure": {"cell": {"a": 6.239, "b": 6.199, "c": 6.256, "beta": 113.52}, "sites": [["Rh", "4e", 0.2058, 0.0158, 0.2032], ["Sb", "4e", 0.3421, 0.6237, 0.1402], ["P", "4e", 0.1488, 0.1364, 0.8273]], "relaxed_in": "r²SCAN", "starting_structure": "a calculated one from the Alexandria database"}, "ground_state": {"method": "r²SCAN", "program": "our DFT code", "energy_above_hull_meV_per_atom": 0, "magnetic_order": "none"}, "notes_on_the_results": {"notes": ["VASP then ran HSE06 on two of the defect's structures and on the perfect cell, with the atoms held. Those are the states that were stable in r²SCAN or might become so, and the hybrid hasn't tested any other charge. The valence-band top is the perfect cell's highest level, moved by r²SCAN's step from its k-point to the true top, and the gap of 0.7 eV is HSE06's by our DFT code. These values leave out spin–orbit coupling, which narrows the ground state's gap by 0.04 eV.", "A carrier that is widely spread in r²SCAN isn't shown to be localised in the hybrid. In so small a cell its exchange with itself and the size correction then make its level too deep, so that isn't settled.", "As the Fermi level rises through the gap, the defect's charge goes from +1 to 0. (+1/0) isn't settled, and came out 0.55 eV above the valence-band top and 0.18 eV below the conduction-band bottom. No negative state was found to be stable in the gap.", "Counting from the valence-band top, the study from r²SCAN's energies, in the same gap, has (+1/0) at 0.61 eV.", "At a charge of +1, it has 3 Rh at 2.33 to 2.40 Å and 1 Sb at 2.57 Å, where P had 3 Rh at 2.35 Å and 1 Sb at 2.56 Å. At a charge of 0, with one unpaired electron and 46% of the atoms' spin on two Rh and one S, it has 3 Rh at 2.38 to 2.41 Å and 1 Sb at 2.55 Å, where P had 3 Rh at 2.35 Å and 1 Sb at 2.56 Å.", "This method has missed carriers that trap themselves on low-spin Co in its oxides, so it may miss one on Rh here, and a level near a band edge may in truth be deeper. At a charge of −1 the extra electrons spread widely from each of the search's usual starting structures that settled in PBEsol, whose conduction band lies too low. So four distorted starting structures were relaxed again at a k-point where that band lies 0.22 eV higher. None gave a settled structure with those electrons localised in the gap. A DX centre isn't ruled out.", "The remaining notes are on the crystal's structure and ground state.", "Without spin–orbit coupling, a narrow gap in r²SCAN of a compound of Sb, Te, Hg or Tl can be too wide as well as too narrow."], "on_the_method": {"known_error": "Twenty donors' levels were 0.13 eV from measured ones on average, but the eight deeper than 0.1 eV were 0.3 off and the worst 1.2."}}, "run_times": {"this_property": ["Our DFT code, r²SCAN single point (12 atoms, 48 k-points): 12 s on 4 vCPUs (AMD EPYC).", "Our DFT code, HSE06 single point with band energies (12 atoms, 72 k-points, bands at 8 k-points): 3.5 min on 16 vCPUs (AMD EPYC).", "Our DFT code, r²SCAN single point with band energies (12 atoms, 96 k-points, bands at 4 k-points): 10 s on 4 vCPUs (AMD EPYC).", "Our DFT code, r²SCAN DFPT Γ-point phonons, permittivity and Born charges with their ground state (12 atoms, 180 k-points, 900-point k-mesh for the density and further k-points of its own for the field's response): 3.4 min on 16 vCPUs (AMD EPYC).", "pydefect, finite-size charge corrections, 11 runs: 2 s each on 4 vCPUs (AMD EPYC), summing to 22 s.", "Its runs, timed or not, include those on the perfect crystal, and the semilocal search for the defect's structures."]}}